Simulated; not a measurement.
{"formula": "C8H20CdI4N2", "space_group": "P2/c", "property": "relaxed structure and formation energy", "method": {"name": "r²SCAN+rVV10", "program": "dft", "known_error": "On molecular and organic crystals with hydrogen in our tests, none with a Hubbard U, it put 14 formation energies 0.1 eV per atom below their measured enthalpies, and made volumes 5% too small, on average. Its competing phases and elements may have used any of our builds. Put on one zero, their energies agreed within 0.13 meV per atom in nine of ten, but about one magnetic run in fifty ended in another state."}, "notes": ["The values with spin–orbit coupling rest on a further run, with no atom moved. All the others leave it out.", "The hull is built from a list of measured and predicted phases of these elements, in the same method. Most of those were relaxed by a learned potential and then loosely by DFT, which in a few left the potential's cell as it was.", "The formation energy leaves out zero-point energy, which matters with so much hydrogen.", "The cohesive energy is relative to free atoms, and not to free molecules.", "An organic compound can lie far above the hull and still keep, since its bonds change only over high barriers.", "The groups are judged by their atoms' distances, and leave out bonds to metals.", "A label such as H1 counts that element's sites, in the structure's order.", "The formation energy is relative to N₂ molecules, H₂ molecules, hcp Cd, graphite and solid I₂.", "Our list of phases has no other structure of this formula, so none was compared.", "In a crystal of molecules, the gap in r²SCAN+rVV10 was typically 35 to 45% narrower than by G₀W₀ in our tests.", "With spin–orbit coupling a gap in r²SCAN+rVV10 is usually too narrow, so it needn't be nearer the real one than the gap without."], "caution": "Some of these results are doubtful; see the notes after them.", "structure": {"cell": {"a": 9.66, "b": 7.709, "c": 14.503, "beta": 124.65}, "sites": [["N", "4g", 0.3614, 0.2157, 0.1283], ["H", "4g", 0.131, 0.0983, 0.0764], ["H", "4g", 0.1286, 0.3299, 0.0738], ["H", "4g", 0.224, 0.2168, 0.2036], ["H", "4g", 0.2385, 0.1061, 0.9662], ["H", "4g", 0.2516, 0.3379, 0.9723], ["H", "4g", 0.386, 0.4879, 0.1489], ["H", "4g", 0.3877, 0.0566, 0.6485], ["H", "4g", 0.434, 0.2131, 0.0155], ["H", "4g", 0.4329, 0.0549, 0.3244], ["H", "4g", 0.4345, 0.3786, 0.3255], ["Cd", "2e", 0, 0.4985, 0.25], ["C", "4g", 0.2, 0.2154, 0.1206], ["C", "4g", 0.318, 0.2175, 0.0114], ["C", "4g", 0.466, 0.3742, 0.1886], ["C", "4g", 0.4664, 0.0578, 0.1886], ["I", "4g", 0.1894, 0.281, 0.7101], ["I", "4g", 0.224, 0.275, 0.4248]], "relaxed_in": "r²SCAN+rVV10", "before_relaxation": {"source": "a measured one from the Crystallography Open Database", "space_group": "P2/c", "cell": {"a": 9.777, "b": 7.772, "c": 14.758, "beta": 124.86}, "sites": [["N", "4g", 0.3649, 0.2067, 0.1294], ["H", "4g", 0.1381, 0.1069, 0.0781], ["H", "4g", 0.1406, 0.3085, 0.082], ["H", "4g", 0.2247, 0.2024, 0.1918], ["H", "4g", 0.259, 0.11, 0.9748], ["H", "4g", 0.2656, 0.3116, 0.9775], ["H", "4g", 0.3997, 0.4653, 0.1548], ["H", "4g", 0.4007, 0.0516, 0.655], ["H", "4g", 0.4277, 0.205, 0.0195], ["H", "4g", 0.4383, 0.0456, 0.3159], ["H", "4g", 0.4393, 0.3692, 0.3166], ["Cd", "2e", 0, 0.498, 0.25], ["C", "4g", 0.2022, 0.2061, 0.1194], ["C", "4g", 0.3258, 0.2085, 0.015], ["C", "4g", 0.4674, 0.3634, 0.1897], ["C", "4g", 0.4679, 0.0506, 0.19], ["I", "4g", 0.1876, 0.2899, 0.7103], ["I", "4g", 0.2201, 0.2841, 0.4243]]}}, "values": {"formation_energy_eV_per_atom": -0.236, "energy_above_hull_meV_per_atom": 106, "cohesive_energy_eV_per_atom": 3.81, "band_gap_eV": 3.64, "gap_is_direct": true, "least_direct_gap_eV": 3.64, "density_g_per_cm3": 2.86, "volume_Å3_per_atom": 12.69, "magnetic_order": "none", "formation_energy_with_spin_orbit_eV_per_atom": -0.234, "band_gap_with_spin_orbit_eV": 3.43, "least_direct_gap_with_spin_orbit_eV": 3.43, "covalent_groups_of_non_metals_per_formula_unit": {"C8H20N2": 1}, "dimensions_of_bonding": 0, "is_polar": false, "nearest_neighbours_Å": {"H–C": 1.09, "N–C": 1.5, "Cd–I": 2.79}, "neighbours": {"N": "4 C (2 at 1.50 and 2 at 1.51 Å)", "H1, H2, H3, H4, H5, H6, H7, H8, H9 and H10": "1 C at 1.09 Å", "Cd": "4 I (2 at 2.79 and 2 at 2.80 Å) [CdI₄ tetrahedron, angles 104 to 117°]", "C1 and C2": "3 H at 1.09 Å and 1 N at 1.50 Å", "C3 and C4": "2 H at 1.09 Å (108° apart), 1 C at 1.51 Å and 1 N at 1.51 Å (C–C–N 112 to 113°)", "I1 and I2": "1 Cd at 2.79 to 2.80 Å"}, "lowest_mixture_of_other_formulas": [{"formula": "CH4", "space_group": "I-43m", "share_of_atoms": 0.429, "formation_energy_eV_per_atom": -0.258, "structure_is_from": "the Materials Project"}, {"formula": "NH4I", "space_group": "P4/nmm", "share_of_atoms": 0.343, "formation_energy_eV_per_atom": -0.499, "structure_is_from": "the Materials Project"}, {"formula": "C", "share_of_atoms": 0.143}, {"formula": "CdI2", "space_group": "P6_3mc", "share_of_atoms": 0.086, "formation_energy_eV_per_atom": -0.71, "structure_is_from": "the Materials Project"}], "energy_above_that_mixture_meV_per_atom": 106}, "measured": ["Measured at 298 K: a = 9.777 Å, b = 7.772 Å, c = 14.758 Å and β = 124.86° (Guo et al., Acta Crystallographica E, 2007; COD 2215780). The relaxed volume is 3.5% smaller. In the measured cell, the relaxed fractional coordinates put every atom but H within 0.10 Å of its measured place, and every H within 0.24 Å. A measured place of H is often rough, above all where it was found with X-rays, which hardly see H and put it too near the atom that it is bonded to."], "notes_on_the_results": {"notes": ["DFT reaches this structure both by itself and after a learned potential has taken the relaxation's first steps. No distortion of lower symmetry was looked for, except any that an order of spins or orbitals brings, so the crystal may be unstable against one.", "The strongest bonds, judged by their lengths, form separate C₈H₂₀N₂ and CdI₄ groups, and the shortest contact between those is H–H at 2.69 Å. That joins two of one kind of part, and not parts of different kinds. Between atoms other than H it is C–I at 3.79 Å.", "No moments survive from a start with parallel spins.", "The band gap is direct, at Γ.", "Its band edges weren't searched for again with spin–orbit coupling, so its gap with that may be too wide."]}, "run_times": {"relaxation_and_ground_state": ["The learned potential PET-MAD, first guess at the structure, which DFT may not use (70 atoms): 38 s on 4 vCPUs (AMD EPYC).", "r²SCAN+rVV10 single point, 3 runs (70 atoms): from 11 s (8 k-points) to 27 s (12 k-points, spin-polarised) on 16 vCPUs (Intel Xeon), summing to 56 s.", "r²SCAN+rVV10 relaxation, 4 runs (70 atoms): from 11 s (8 k-points, 4 steps) to 69 s (12 k-points, 8 steps) on 16 vCPUs, summing to 2.6 min.", "r²SCAN+rVV10 single point with band energies, 2 runs (70 atoms, 12 k-points): 17 s (bands at 5 k-points) and 40 s (bands at 58 k-points) on 16 vCPUs (Intel Xeon).", "r²SCAN+rVV10+SOC single point with band energies (70 atoms, 8 k-points, bands at 10 k-points): 53 s on 16 vCPUs (Intel Xeon).", "Together these used 89 vCPU-minutes."]}}